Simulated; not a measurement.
{"formula": "Hf4NiIr", "space_group": "I422", "property": "electric field gradients and quadrupole couplings", "method": {"name": "r²SCAN", "program": "our DFT code", "known_error": "These runs use our DFT code's usual PAW data, as the ground state did."}, "notes": ["The gradients are for atoms at rest. Vzz is the tensor's principal value of largest size. A coupling is the size of eQVzz/h, for the isotope's tabulated quadrupole moment Q (Stone, IAEA, INDC(NDS)-0833, 2021).", "Spin–orbit coupling is left out, which can move the gradients at and beside Hf and Ir. In our tests it moved some heavy elements' by next to nothing, and Bi's in Bi₂Se₃ by over half.", "The gradients are those of the magnetic state, whose order, uneven filling of the orbitals or slight distortion can give a site a gradient or an asymmetry that the structure's symmetry forbids. Where it makes a site's atoms differ, the largest is given. An NQR line leaves out the hyperfine field of that order, which would split it."], "caution": "Some of these results are doubtful; see the notes after them.", "values": {"sites": {"Hf": {"Vzz_1e21_V_per_m2": -19.7, "asymmetry": 0.98, "isotope": "177Hf", "quadrupole_coupling_size_MHz": 1605, "highest_NQR_line_MHz": 309}, "Ni": {"Vzz_1e21_V_per_m2": -0.04}, "Ir": {"Vzz_1e21_V_per_m2": -11.8, "asymmetry": 0.0, "Vzz_axis": "along c (towards a neighbouring Ni)", "isotope": "191Ir", "quadrupole_coupling_size_MHz": 232, "highest_NQR_line_MHz": 116}}}, "structure": {"cell": {"a": 6.424, "c": 5.456}, "sites": [["Hf", "8j", 0.3313, 0.8313, 0.25], ["Ni", "2a", 0, 0, 0], ["Ir", "2b", 0, 0, 0.5]], "relaxed_in": "r²SCAN", "starting_structure": "a calculated one, made by putting other elements into a structure from the Materials Project or the Crystallography Open Database and relaxing it with the learned potential PET-OMat"}, "ground_state": {"method": "r²SCAN", "program": "our DFT code", "energy_above_hull_meV_per_atom": 44, "magnetic_order": "ferromagnetic", "kind_of_order_is_decided_in_this_method": false}, "notes_on_the_results": {"notes": ["By Löwdin's projections in our DFT code, Ir's d orbitals hold 7.98 electrons, and dxy + dx²−y² − (dxz + dyz)/2 − dz² is +0.03, with z along the axis of Vzz. These counts move charge from anions to cations, so they compare only between sites with like neighbours, and to about 0.03 electron. A positive imbalance makes Vzz more positive, but uneven p orbitals, which aren't counted, often outweigh it.", "The gradient at Ir is less sure than the known error says.", "The gradient at Ni is less sure than the known error says. In our repeats of gradients over 0.3 × 10²¹ V/m² that passed our other checks, our DFT code's and VASP's sizes differed by over a quarter at 17 of 48 sites of Ni, against 4% of the sites of most other elements.", "At Hf and Ni, a coarser mesh of k-points may change the gradient by up to a quarter, or by 0.04 × 10²¹ V/m² where it is small.", "At Ni the asymmetry comes out as 0.00, and 61Ni's coupling and highest NQR line as 0.147 and 0.073 MHz. Only Vzz is given as a value, and it shows only that the gradient is near zero, since in a metal so small a one may be mostly the k-mesh's noise.", "Where the asymmetry is near 1, Vzz's sign and axis say little.", "The remaining notes are on the crystal's structure and ground state.", "The magnetic order is undecided, since the lowest states are too close to rank with confidence. DFT often gives a metal weak moments that the real one lacks, so this one's may not be real.", "We don't give the band gap with spin–orbit coupling, which is in doubt."]}, "run_times": {"this_property": ["Our DFT code, r²SCAN single point with electric field gradients (6 atoms, 16×16×16 k-mesh, spin-polarised): 2.7 min on 16 vCPUs (Intel Xeon).", "Our DFT code, r²SCAN single point with electric field gradients on a coarser k-mesh as a check (6 atoms, 12×12×12 k-mesh, spin-polarised): 3.5 min on 4 vCPUs (Intel Xeon).", "Our DFT code, r²SCAN single point (6 atoms, 768 k-points, spin-polarised): 3.8 min on 4 vCPUs (AMD EPYC).", "Together these used 72 vCPU-minutes."]}}